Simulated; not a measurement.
{"formula": "Ag2CuFeF7", "space_group": "C2/c", "property": "relaxed structure and formation energy", "method": {"name": "r²SCAN+U (U = 2.5 eV on Fe)", "program": "dft", "known_error": "On oxides and halides with a U in our tests, it missed measured formation enthalpies by 0.03 eV per atom and volumes by 1% on average. Its competing phases and elements may have used any of our builds. Put on one zero, their energies agreed within 0.13 meV per atom in nine of ten, but about one magnetic run in fifty ended in another state."}, "notes": ["A learned potential took the relaxation's first steps, and DFT finished it. No distortion of lower symmetry was looked for, except any that an order of spins or orbitals brings, so the crystal may be unstable against one.", "The hull is built from a list of measured and predicted phases of these elements, in the same method. Most of those were relaxed by a learned potential and then loosely by DFT, which in a few left the potential's cell as it was.", "The energies of the metals with a U, and of O₂, F₂ and Cl₂, each have a shift that is fitted to measured formation enthalpies.", "In our tests on fluorides of Cr and Co, the method favoured the metal's higher valence by about 0.2 eV per metal atom, which bears on the energy above the hull.", "A label such as Ag1 counts that element's sites, in the structure's order.", "The formation energy is relative to fcc Ag, fcc Cu, Fe's fitted energy and F₂'s fitted energy.", "r²SCAN+U can choose the wrong magnetic order, or give one to a crystal that really has none."], "caution": "Some of these results are doubtful; see the notes after them.", "structure": {"cell": {"a": 12.566, "b": 7.474, "c": 7.552, "beta": 124.05}, "sites": [["Ag", "4a", 0, 0, 0], ["Ag", "4c", 0.25, 0.25, 0], ["Cu", "4d", 0.25, 0.25, 0.5], ["Fe", "4b", 0, 0.5, 0], ["F", "4e", 0, 0.5697, 0.25], ["F", "8f", 0.1156, 0.3073, 0.149], ["F", "8f", 0.1419, 0.3364, 0.5943], ["F", "8f", 0.1577, 0.0316, 0.4231]], "relaxed_in": "r²SCAN+U (U = 2.5 eV on Fe)", "before_relaxation": {"source": "a guess, made by putting other elements into another crystal's structure, and relaxing or resizing it with learned potentials", "space_group": "Imma", "cell": {"a": 7.479, "b": 10.376, "c": 7.507}, "sites": [["Ag", "4a", 0, 0, 0], ["Ag", "4c", 0.25, 0.25, 0.25], ["Cu", "4b", 0, 0, 0.5], ["Fe", "4d", 0.25, 0.25, 0.75], ["F", "4e", 0, 0.25, 0.8322], ["F", "8h", 0, 0.0934, 0.2825], ["F", "16j", 0.2084, 0.1208, 0.5728]]}}, "values": {"formation_energy_eV_per_atom": -1.901, "energy_above_hull_meV_per_atom": 7, "band_gap_eV": 1.36, "gap_is_direct": false, "least_direct_gap_eV": 1.41, "density_g_per_cm3": 5.29, "volume_Å3_per_atom": 13.35, "magnetic_order": "antiferromagnetic", "kind_of_order_is_decided_in_this_method": true, "net_moment_μB_per_formula_unit": 0.0, "dimensions_of_bonding": 3, "is_polar": false, "nearest_neighbours_Å": {"Cu–F": 1.9, "Fe–F": 1.9, "Ag–F": 2.31}, "neighbours": {"Ag1": "6 F (2 at 2.37, 2 at 2.61 and 2 at 2.66 Å) [2 more F at 2.93 Å]", "Ag2": "6 F (2 at 2.31, 2 at 2.54 and 2 at 2.64 Å) [2 more F at 2.93 Å]", "Cu": "6 F (2 at 1.90, 2 at 1.96 and 2 at 2.25 Å) [CuF₆ octahedron, uneven bonds, angles 81 to 99°]", "Fe": "6 F (2 at 1.90, 2 at 1.94 and 2 at 1.96 Å) [FeF₆ octahedron]", "F1": "2 Fe at 1.96 Å (149° apart)", "F2": "1 Fe at 1.90 Å, 1 Cu at 2.25 Å (Fe–F–Cu 131°) and 2 Ag at 2.54 and 2.61 Å", "F3": "1 Fe at 1.94 Å, 1 Cu at 1.96 Å (Fe–F–Cu 139°) and 1 Ag at 2.64 Å", "F4": "1 Cu at 1.90 Å and 3 Ag (1 at 2.31, 1 at 2.37 and 1 at 2.66 Å)"}, "shortest_distances_of_other_pairs_Å": {"Ag–Ag": 3.66, "Ag–Cu": 3.66, "Ag–Fe": 3.66, "Cu–Fe": 3.66, "Fe–Fe": 3.78}, "lowest_mixture_of_other_formulas": [{"formula": "Ag2FeF5", "space_group": "Immm", "share_of_atoms": 0.727, "formation_energy_eV_per_atom": -1.932, "structure_is_by_analogy": true}, {"formula": "CuF2", "space_group": "P2_1/c", "share_of_atoms": 0.273, "formation_energy_eV_per_atom": -1.847, "structure_is_from": "the Materials Project"}], "energy_above_that_mixture_meV_per_atom": 7}, "notes_on_the_results": {"notes": ["The crystal's relaxation began in space group Imma with 22 atoms in the primitive cell, and didn't keep that symmetry.", "Through its 6 F, Ag1 shares edges with 4 Ag and 2 Cu, and corners with 2 Ag (Ag–F–Ag 99°), 2 Cu and 2 Fe. Through its 6 F, Ag2 shares edges with 2 Ag and 2 Cu, and corners with 2 Ag (Ag–F–Ag 99°), 2 Cu and 4 Fe. Through its 6 F, Cu shares edges with 4 Ag, and corners with 4 Ag and 4 Fe. Through its 6 F, Fe shares corners with 6 Ag, 4 Cu and 2 Fe (Fe–F–Fe 149°).", "Another structure of this formula, one built by analogy with a form of Ag₂NiFeF₇, in space group Imma, lies 3 meV per atom above the crystal, which counts as a tie, and has nearly the same volume.", "Occupations of the d shells' natural orbitals, out of 1 for each spin, with U = 2.5 eV on Fe: Fe, majority 0.99 × 5 and minority 0.22, 0.19, 0.09 × 2, 0.07.", "The band gap is indirect, from Γ to the zone-boundary point k = (0.5, 0.5, 0). The least direct gap lies at the zone-boundary point k = (1, 0, 0). Here k is in the reciprocal axes of the conventional cell.", "The crystal has moments on Cu, which has no U, and in our tests on such compounds the gap in r²SCAN+U was typically a third of HSE06's."]}, "run_times": {"relaxation_and_ground_state": ["The learned potential PET-OMat, first guess at the structure, which DFT may not use (22 atoms): 14 s on 4 vCPUs (AMD EPYC).", "r²SCAN+U single point, 9 runs (22 atoms): from 14 s (3×3×3 k-mesh, light settings) to 32 s (4×4×4 k-mesh, spin-polarised, light settings) on 4 vCPUs (AMD EPYC), summing to 3.0 min.", "r²SCAN+U single point, 12 runs (spin-polarised): from 8 s (22 atoms, 3×3×3 k-mesh, light settings) to 70 s (88 atoms, 16 k-points, light settings) on 16 vCPUs (AMD EPYC), summing to 7.3 min.", "r²SCAN+U relaxation, 3 runs (22 atoms, spin-polarised): from 15 s (3×3×3 k-mesh, 8 steps) to 32 s (3×3×3 k-mesh, 10 steps) on 16 vCPUs (AMD EPYC), summing to 69 s.", "r²SCAN+U single point with band energies, 2 runs (22 atoms, 5×5×5 k-mesh, spin-polarised): 49 s (bands at 83 k-points) and 54 s (bands at 132 k-points) on 16 vCPUs (AMD EPYC).", "Together these used 2.9 vCPU-hours."]}}